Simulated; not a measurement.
{"formula": "C5H6NO7V3", "space_group": "P2_1", "property": "altermagnetism and spin splitting", "method": {"name": "r²SCAN+rVV10", "program": "dft", "known_error": "Its classing of a given order agreed with a second analysis for all 137 antiferromagnets in our tests, so it is as sure as the calculated order and structure."}, "notes": ["The remaining notes are on the crystal's structure and ground state.", "Without a U, the gap in r²SCAN+rVV10 of a compound with moments on an open d shell can be several times too narrow.", "r²SCAN+rVV10 can choose the wrong magnetic order, or give one to a crystal that really has none."], "values": {"is_altermagnet": false, "largest_spin_moment_within_a_sphere_μB": 0.62, "best_other_order_less_best_altermagnet_meV_per_magnetic_atom": -0.7}, "structure": {"cell": {"a": 7.465, "b": 6.599, "c": 9.962, "beta": 98.46}, "sites": [["N", "2a", 0.1465, 0.015, 0.1833], ["H", "2a", 0.0889, 0.3075, 0.1193], ["H", "2a", 0.0837, 0.0377, 0.2686], ["H", "2a", 0.2382, 0.2602, 0.9092], ["H", "2a", 0.2103, 0.7216, 0.2467], ["H", "2a", 0.3748, 0.9212, 0.8724], ["H", "2a", 0.3632, 0.6489, 0.0436], ["V", "2a", 0.1377, 0.0503, 0.5628], ["V", "2a", 0.2716, 0.5442, 0.6395], ["V", "2a", 0.4627, 0.3283, 0.4404], ["C", "2a", 0.1511, 0.1669, 0.0944], ["C", "2a", 0.2339, 0.1375, 0.981], ["C", "2a", 0.2222, 0.8334, 0.169], ["C", "2a", 0.3109, 0.9495, 0.9617], ["C", "2a", 0.3057, 0.7965, 0.0569], ["O", "2a", 0.0115, 0.5438, 0.5872], ["O", "2a", 0.0268, 0.061, 0.6878], ["O", "2a", 0.2768, 0.8269, 0.579], ["O", "2a", 0.2762, 0.2708, 0.561], ["O", "2a", 0.3013, 0.5322, 0.8012], ["O", "2a", 0.3617, 0.4159, 0.2998], ["O", "2a", 0.5023, 0.542, 0.5716]], "relaxed_in": "r²SCAN+rVV10", "starting_structure": "a measured one from the Crystallography Open Database"}, "ground_state": {"method": "r²SCAN+rVV10", "program": "dft", "energy_above_hull_meV_per_atom": 144, "magnetic_order": "antiferromagnetic"}, "notes_on_the_results": {"notes": ["In the calculated order, spins are opposed in all of the V2–V3 pairs at 2.92 Å and in none at 2.97 Å. An element's sites are numbered as they come in the structure. The real crystal's pattern can be another.", "It isn't an altermagnet, since a translation takes one spin's atoms to the other's, which makes the two spins' bands the same at every k-point. Of the orders that were searched, the best altermagnet lies 0.7 meV per magnetic atom higher. That compares the best order of each sort on the structure and k-points of the search's rougher runs, and so leaves out what each gains by relaxing."]}}